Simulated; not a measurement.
{"formula": "ReAl6", "space_group": "Cmcm", "property": "optical response and colour of a metal", "method": {"name": "r²SCAN", "program": "dft", "known_error": "In our tests on 21 metals, its reflectance near 633 nm missed the measured one by 4 percentage points in the median, but by 19 to 28 in copper, TiN and AuAl₂, and in an earlier test by 38 in VN."}, "notes": ["The spectrum is that of independent particles, without local fields or spin–orbit coupling. The free electrons' damping isn't calculated, but taken as 0.1 eV. The transitions between bands are smeared by 0.1 eV, and their lifetimes, which would smooth peaks and dips, are left out.", "A reflectance is a flat surface's at normal incidence, and the colour is that of its mirror reflection in daylight. They and ε are means over polarisations. The film is free-standing and has that mean ε, and the sunlight is AM1.5G. The sphere is far smaller than the wavelength, and a value for a range is a mean over photon energy.", "The lowest plasmon is taken as the first energy at which ε₁ rises through zero with an ε₂ under 2, or under 5 if that zero is sharp. The strongest peak of energy loss can lie far higher. Over 8 eV ε₁ often grazes zero, so the plasmon can be many eV wide, and another zero could have counted. Its energy hasn't been tested against measurement."], "structure": {"cell": {"a": 7.592, "b": 6.573, "c": 8.99}, "sites": [["Re", "4c", 0, 0.0425, 0.25], ["Al", "8e", 0.1754, 0, 0], ["Al", "8f", 0, 0.3675, 0.1004], ["Al", "8g", 0.1808, 0.7078, 0.25]], "relaxed_in": "r²SCAN", "starting_structure": "a calculated one from the Materials Project"}, "values": {"unscreened_plasma_energy_of_free_electrons_eV": 3.21, "least_unscreened_plasma_energy_over_polarisations_eV": 2.44, "polarisation_of_plasmon_and_onset": "along c", "lowest_plasmon_eV": 18.42, "interband_onset_eV": null, "reflectance_percent": {"450 nm": 55, "550 nm": 54, "633 nm": 55, "650 nm": 55}, "permittivity_at_633_nm": {"ε1": 13, "ε2": 31}, "interband_ε2": {"0.5 eV": 26, "0.75 eV": 30, "1 eV": 22, "1.25 eV": 21, "1.5 eV": 24, "2 eV": 30, "3 eV": 27, "5 eV": 10}, "colour_CIELAB": {"L*": 79, "a*": 2, "b*": -1, "C*": 2}, "sunlight_absorbed_by_an_opaque_piece_percent": 45, "daylight_through_a_10_nm_film_percent": 16, "width_of_hyperbolic_range_eV": 0.0, "absorption_of_a_small_sphere_in_water_um2_per_um3": {"400 to 700 nm": 7.5, "700 to 1350 nm": 3.4}, "mean_interband_ε2_from_800_to_2500_nm": 25}, "ground_state": {"method": "r²SCAN", "program": "dft", "energy_above_hull_meV_per_atom": 15, "magnetic_order": "none"}, "notes_on_the_results": {"notes": ["The free electrons' plasma energy is 3.21 eV (2.4 along a, 3.5 along b and 3.6 along c). The plasmon is given for light polarised along c, where the crystal conducts best. That polarisation's ε₁ first rises through zero at 0.53 eV, but with an ε₂ of 31 that is too damped to count as a plasmon. The lowest zero that is sharp, or has little loss, is the plasmon at 18.42 eV.", "Up to 8 eV, the mean ε₂ of the transitions between bands has local peaks of 30 at 0.7 eV, 31 at 1.9 eV and 31 at 3.3 eV. For light polarised along c, the ε₂ of the transitions between bands is already over 1 at 0.3 eV, the lowest energy that is looked at, so no onset is given. A clear window, in which it stays under 1 just above the plasmon, is looked for only where the plasmon lies under 5 eV.", "At 633 nm, by axis, ε is 17 + 31i along a, 15 + 17i along b and 6.9 + 44i along c. Depending on the polarisation, it reflects 56% along a, 47% along b and 63% along c, a contrast of 17 points by the unrounded values.", "The absorption of a small sphere of it in water has no strong, clear peak between 0.5 and 5 eV, but rises to 42 μm² per μm³ by 5 eV. The sphere's plasmon needs ε₁ near −3.5 and a small ε₂.", "From 2.98 eV to 3.52 eV, ε₁ is negative for one polarisation and positive for another, and that is the widest of several such stretches. But to count as hyperbolic it has to be larger in size than ε₂ in both, and no such range is 0.05 eV wide. Within that stretch it comes nearest at 3.31 eV, where ε is 2.1 + 35i along a, 5.5 + 30i along b and −4.8 + 28i along c."]}, "run_times": {"this_property": ["r²SCAN single point with independent-particle optics (14 atoms, 288 k-points, 78 empty bands): 21 min on 4 vCPUs (AMD EPYC)."]}}